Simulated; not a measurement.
{"formula": "CuI", "space_group": "F-43m", "property": "the electronic and static permittivities, Born charges and optical vibrations at Γ", "method": {"name": "the dielectric response, starting from the crystal as relaxed in r²SCAN+rVV10", "program": "our DFT code", "run_in": "r²SCAN+rVV10", "as_run": ["Our DFT code calculated the response to a field by perturbation theory in r²SCAN, and the vibrations at Γ from displacements in r²SCAN+rVV10, for the relaxed crystal."], "by_quantity": ["birefringence: r²SCAN, of the electrons alone, at long wavelengths; in size", "electronic permittivity: r²SCAN", "refractive index: r²SCAN, of the electrons alone, at long wavelengths"], "in_general": "Perturbation theory gives the electronic permittivity and, except in most magnets, the Born charges. Where it can't take the ground state's functional, another stands in. Harmonic vibrations give the ions' part. Against measurements, r²SCAN's electronic permittivity was typically 5% off (HSE06's 2%), at worst 31% high or 66% low, and the top frequency 3%. Across 120 crystals, r²SCAN's static permittivity was typically 4% off below 20, and 21% above. Our DFT code gives the electrons' response and force constants. A repeat uses VASP. Our own scripts take slopes where runs give only forces or Berry phases, impose symmetry and sum rules, find the modes, and apply Gonze and Lee's formulas."}, "notes": ["Our DFT code calculated the response to a field by perturbation theory in r²SCAN, and the vibrations at Γ from displacements in r²SCAN+rVV10, for the relaxed crystal."], "structure": {"cell": {"a": 5.981}, "sites": [["Cu", "4a", 0, 0, 0], ["I", "4c", 0.25, 0.25, 0.25]], "relaxed_in": "r²SCAN+rVV10", "starting_structure": "a measured one from the Crystallography Open Database"}, "values": {"electronic_permittivity": "5.76 (in r²SCAN)", "static_permittivity": 6.9, "refractive_index": "2.399 (in r²SCAN)", "birefringence": "0 (in r²SCAN)", "lowest_optical_vibration_at_Γ_in_cm⁻¹": 138, "highest_vibration_at_Γ_without_the_longitudinal_shift_in_cm⁻¹": 138, "highest_vibration_at_Γ_with_the_longitudinal_shift_in_cm⁻¹": 151}, "notes_on_the_results": {"notes": ["Electronic permittivity ε∞, with the ions held: 5.76. Well below the gap and above the vibrations, the mean gives a refractive index of 2.399.", "Born charges in e, as means over directions: Cu +1.00, I −1.00.", "Static permittivity, with the ions free and the cell held: 6.91. The ions' part comes from the vibration at 138 cm⁻¹, whose kinetic energy is 67% Cu and 33% I.", "Optical vibrations at Γ, without the longitudinal shift, in cm⁻¹: 138* (×3). Those marked * are infrared-active. With the field that a long polar wave brings, the highest frequency in any direction is 151 cm⁻¹."]}, "run_times": {"this_calculation": ["Our DFT code, r²SCAN+rVV10 finite-difference Γ-point phonons with their ground state (2 atoms, 7×7×7 k-mesh): 17 s on 4 vCPUs (Intel Xeon).", "Our DFT code, r²SCAN DFPT permittivity and Born charges with their ground state (2 atoms, 7×7×7 k-mesh, 8×8×8 k-mesh for the field's response in a reduced basis): 30 s on 4 vCPUs (Intel Xeon).", "Together these used 3.1 vCPU-minutes."]}}